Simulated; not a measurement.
{"formula": "CoTiWO6", "space_group": "P-31c", "property": "Bader charges", "method": {"name": "r²SCAN+U (U = 2.3 eV on Co, 1.4 eV on Ti and 3 eV on W), with Bader's analysis of the density", "program": "our DFT code", "known_error": "In our tests on over 100 crystals, our DFT code's and VASP's mean charges of an element differed by 0.01 e in the median, and by about 0.3 e at most, in perchlorates, where our DFT code's match a calculation with all the electrons."}, "notes": ["A Bader charge is not an oxidation state: in a salt it's usually smaller, and in an alloy it also counts how the atoms share the space.", "Our own script averages the atoms' charges, and gives any maximum of the density on a bond between two like atoms of a non-metal or metalloid to those atoms.", "The values leave out spin–orbit coupling.", "The remaining notes are on the crystal's structure and ground state.", "In our tests on oxides, the gap in r²SCAN with a U missed measured ones by 0.5 eV on average, and was about as often too wide as too narrow.", "r²SCAN+U can choose the wrong magnetic order, or give one to a crystal that really has none."], "structure": {"cell": {"a": 5.055, "c": 8.893}, "sites": [["Co", "2b", 0, 0, 0], ["Ti", "2c", "1/3", "2/3", 0.25], ["W", "2d", "2/3", "1/3", 0.25], ["O", "12i", 0.0061, 0.3565, 0.6333]], "relaxed_in": "r²SCAN+U (U = 2.3 eV on Co, 1.4 eV on Ti and 3 eV on W)", "starting_structure": "a calculated one from the Alexandria database"}, "values": {"mean_charges_e": {"Co": 1.51, "Ti": 2.37, "W": 3.19, "O": -1.18}, "mean_basin_volumes_Å3": {"Co": 9.6, "Ti": 6.8, "W": 8.5, "O": 12.3}}, "ground_state": {"method": "r²SCAN+U", "program": "our DFT code", "energy_above_hull_meV_per_atom": 79, "magnetic_order": "antiferromagnetic"}, "run_times": {"this_property": ["Our DFT code, r²SCAN+U single point with Bader charges (18 atoms, 320 k-points, spin-polarised): 26 s on 16 vCPUs (AMD EPYC)."]}}